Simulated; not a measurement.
{"formula": "Ti3Nb3Sn2", "space_group": "R32", "property": "Mössbauer parameters", "of": {"nucleus": "119Sn"}, "method": {"name": "r²SCAN", "program": "dft", "known_error": "In our tests its isomer shifts missed 27 measured ones by 0.12 mm/s on average, and its splittings were typically a quarter off, and too large for tin(II)."}, "notes": ["The parameters are for atoms at rest. Velocities are for the γ ray of 23.87 keV. The splitting has the sign of eQVzz, for the excited level's tabulated quadrupole moment Q of −132 mb (Stone, IAEA, INDC(NDS)-0833, 2021).", "The hyperfine field rests on the calculated magnetic order, leaves out its orbital and dipolar parts, and isn't given as a value. At Sb in Pd₂MnSb it was 15% too large (Phys. Rev. C 13, OSTI 7362589).", "The isomer shift is against CaSnO₃ or SnO₂, from the density at the nucleus by a straight line that is fitted to the measured shifts of 27 sites. How well it ranks similar crystals hasn't been tested.", "Spin–orbit coupling is left out, which can move the gradients at and beside Sn. In our tests it moved some heavy elements' by next to nothing, and Bi's in Bi₂Se₃ by over half.", "The gradients are those of the magnetic state, whose order, uneven filling of the orbitals or slight distortion can give a site a gradient or an asymmetry that the structure's symmetry forbids."], "caution": "The crystal's structure or ground state is in some doubt; see the notes after the results.", "structure": {"cell": {"a": 7.444, "c": 9.146}, "sites": [["Ti", "9d", 0.7417, 0, 0], ["Nb", "9e", 0.2428, 0, 0.5], ["Sn", "6c", 0, 0, 0.2443]], "relaxed_in": "r²SCAN", "starting_structure": "a calculated one from the Materials Project"}, "values": {"sites": {"Sn": {"isomer_shift_mm_per_s": 1.45, "quadrupole_splitting_mm_per_s": -0.01, "Vzz_1e21_V_per_m2": 0.158, "asymmetry": 0, "Vzz_axis": "along c", "contact_hyperfine_field_T": null}}}, "ground_state": {"method": "r²SCAN", "program": "dft", "energy_above_hull_meV_per_atom": 44, "magnetic_order": "ferromagnetic"}, "notes_on_the_results": {"notes": ["At Sn the calculation gives a contact hyperfine field of −12.2 T, counted as positive along the crystal's net spin moment.", "By Löwdin's projections, Sn's valence shell holds 1.27 s and 3.24 p electrons, of which the p orbital along the axis of Vzz holds 1.08 electrons, and the two across it 1.08 each on average. These counts move charge from anions to cations, so they compare only between sites with like neighbours, and to about 0.03 electron. In our tests an imbalance of under 0.2 electron followed the gradient poorly. In a few test crystals an s electron was worth about +3.6 mm/s of shift, and a p electron −0.4.", "The remaining notes are on the crystal's structure and ground state.", "DFT often gives a metal weak moments that the real one lacks, so this one's may not be real."]}, "run_times": {"this_property": ["r²SCAN single point with electric field gradients, 2 runs (8 atoms, spin-polarised): 52 s (1,372 k-points) and 90 s (2,916 k-points) on 16 vCPUs (AMD EPYC).", "r²SCAN single point (8 atoms, 864 k-points, spin-polarised): 48 s on 16 vCPUs (AMD EPYC).", "Together these used 51 vCPU-minutes."]}}